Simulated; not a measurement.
{"fragment": "AlH3I", "formula": "AlH3I", "face": "θ-CuAl₂(101)", "about": "Part of a network of reactions for the thermal atomic layer deposition of CuAl2 on itself. The slab was cut from the crystal at rev-vdW-DF2's lattice (a = 6.044, c = 4.870 Å), and is 6.3 Å thick, with its lowest 42% of atoms held and Al and Cu outermost. In rev-vdW-DF2 its surface energy is 20% above that of the lowest face that was tried, (001), at chemical potentials midway between those of the film's equilibria with its two neighbouring solids. In rev-vdW-DF2's tests of this slab with Cl, CO and an adatom, a finer k-mesh than the energies' moved an energy of adsorption by up to 0.03 eV (2.5%), a wider cell (where the site was the same) by 0.01 eV (1.1%), and more held layers by 0.11 eV (10.4%), where the percentages are of those energies' mean size. By rev-vdW-DF2's static energies this ending would take up more Al even at the film's Al-poor limit, so a lone fragment here binds to a face that would probably be partly covered. The film is taken to be this form of the crystal, though it may grow in another, or be amorphous.", "method": "Plane-wave PAW DFT. rev-vdW-DF2 made the structures and vibrations, from starts that learned potentials proposed, and r²SCAN+rVV10, optB88-vdW and RPBE are single points on those structures. optB88-vdW is close kin to rev-vdW-DF2, so their agreement shows little, and RPBE has no dispersion, so it binds large fragments too weakly. A star marks what is adsorbed. Each fragment is alone in its cell on a clean face, where a film that grows is crowded and rough. Energies are electronic, with no zero-point energy unless they say so. The slab is Al48Cu24, with its lowest 30 atoms held, in a cell of 1.41 nm² by 25 Å, with a dipole correction. Its k-mesh is 2×2 shifted for structures and 3×3 shifted for energies, which are extrapolated from a Gaussian smearing of 0.2 eV. Each energy had a search for lower electronic states. rev-vdW-DF2's also tested for a magnet, and the other methods have spin only where it found one. Free molecules and solids were relaxed in rev-vdW-DF2 too, in cells and meshes of their own, and each method has one cutoff for them and the slab. Atoms count as bonded within 1.22 times the sum of their covalent radii plus 0.1 Å, and hollows of different stacking aren't told apart. Wavenumbers are with the slab held still, so by the reduced mass the stretch of a bond to one of its atoms is too low, by up to about half where that atom is much the lighter.", "search": "The learned potential PET-MAD relaxed 40 starts, which were made by docking it at random sites. It then tried 16 changes to the lowest. Another learned potential relaxed 96 more starts. DFT relaxed 5 of the proposed structures.", "known_errors": ["Against 9 binding energies of H, O and small molecules on Ru, Rh and Ir, derived from measurements, the mean absolute error was 0.33 eV (29% of the mean size) in rev-vdW-DF2, 0.49 (43%) in r²SCAN+rVV10, 0.33 (29%) in optB88-vdW and 0.29 (25%) in RPBE. In rev-vdW-DF2, all of them were too strong. RPBE's error is mostly that of NH₃ and two alkanes, which it binds too weakly or not at all. In rev-vdW-DF2, 7 differences between them of over 0.2 eV (0.61 on average) were 25% off, and 100% had the right sign. So rev-vdW-DF2 missed our pass mark (0.2 eV and 25%, with differences under 50% off and 85% right in sign). Trends between faces are barely tested. No measured case had a halogen, a precursor or a large ligand, or was on Mo or a compound.", "In all 26 whole reactions that were checked against tabulated enthalpies (of metal halides, carbonyls and RuO₄), all four methods put the way from the gaseous precursor to the film too far uphill, by a mean 1.6 to 1.9 eV a molecule (47% to 57% of the mean size). Their spread doesn't show this error, and how it's shared among the steps is unknown.", "A random 75 early fragments were searched again, about three times as hard and from another seed. In rev-vdW-DF2 that found a state over 0.1 eV lower (3% of a mean formation energy) in 6 of them, by at most 0.8 eV. The larger ones among them had had about 50 to 65 starts on PET-MAD, where later ones have 112."], "first_starts_that_became_something_else_on_PET-MAD": {"AlH2I* + H*": 15, "AlH3* + I*": 9, "AlH2* + H* + I*": 1, "AlHI* + 2 H*": 1}, "formation_energy_eV": {"reaction": "Al(solid) + HI(g) + H2(g) → AlH3I*", "rev-vdW-DF2": -1.63, "r²SCAN+rVV10": -1.88, "optB88-vdW": -1.77, "RPBE": -0.92, "range": "0.96 eV, 62% of their mean size (0.25 eV without RPBE)", "signs": "agree"}, "in_rev-vdW-DF2": {"bonded": "Al to 1 Al and 1 Cu; H to 1 Al and 1 Cu; H to 1 Al; I to 1 Al", "bonds_to_the_slab_Å": {"Al1–Cu(s)": [2.46], "Al1–Al(s)": [2.78], "H3–Cu(s)": [1.67], "H3–Al(s)": [1.94], "H4–Al(s)": [1.79], "I5–Al(s)": [2.9]}, "own_bonds_Å": {"Al1–H2": 1.58, "Al1–H3": 2.01, "Al1–H4": 1.71, "Al1–I5": 2.68}, "bader_charge_e": -0.77, "bader_charges_e": {"Al1": 2.06, "H2": -0.68, "H3": -0.6, "H4": -0.85, "I5": -0.7}, "work_function_eV": {"clean": 4.6, "with_it": 4.67}, "d_band_centre_of_the_bonded_atoms_when_clean_eV": -3.3, "largest_move_of_a_slab_atom_Å": 0.18, "wavenumbers_cm-1": "30 49 57 165 200 238 367 494 518 592 629 1128 1231 1337 1889", "poses_and_their_eV_above_it_on_the_structures_mesh": [["Al to 1 Al and 1 Cu; H to 1 Al and 1 Cu; H to 1 Al; I to 1 Al", 0.0], ["Al to 1 Al and 1 Cu; H to 1 Al; H to 1 Al and 1 Cu; I to 1 Al", 0.04], ["Al to 2 Al and 1 Cu; H to 1 Al (×2); H to 1 Cu", 0.12], ["Al to 1 Al and 1 Cu; H to 1 Cu; H to 1 Al", 0.18]], "structure_Å": "Al1 0.00 0.00 1.84; H2 0.87 -0.06 3.16; H3 0.07 1.85 1.06; H4 -0.44 -1.53 1.20; I5 -2.56 0.43 2.50; Al(s) -0.28 -1.35 -0.58; Cu(s) 0.75 1.07 -0.25; Al(s) -0.65 3.22 -0.12; Al(s) -3.61 -0.67 0.03"}, "run_times": ["a search for a fragment's poses with the learned potential PET-MAD (77 atoms): 180 s on 16 vCPUs (AMD EPYC).", "relaxations with a learned potential, and not DFT (77 atoms): 7 s on one shared H100.", "rev-vdW-DF2 relaxation of a slab, 6 runs (72 to 77 atoms): 53 to 169 s each on 16 vCPUs (AMD EPYC, Intel Xeon).", "rev-vdW-DF2 single point on a slab, with a search for lower electronic states, 3 runs (72 to 77 atoms): 18 to 447 s each on 16 vCPUs (AMD EPYC, Intel Xeon).", "r²SCAN+rVV10 single point on a slab, with a search for lower electronic states, 2 runs (72 to 77 atoms): 322 to 384 s each on 16 vCPUs (Intel Xeon).", "optB88-vdW single point on a slab, with a search for lower electronic states, 2 runs (72 to 77 atoms): 32 to 67 s each on 16 vCPUs (Intel Xeon).", "RPBE single point on a slab, with a search for lower electronic states, 2 runs (72 to 77 atoms): 27 to 40 s each on 16 vCPUs (AMD EPYC, Intel Xeon).", "rev-vdW-DF2 force constants of an adsorbate by finite differences in the DFT code (77 atoms): 456 s on 16 vCPUs (AMD EPYC)."]}